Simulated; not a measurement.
{"formula": "LaMg4", "space_group": "I4/m", "property": "optical response and colour of a metal", "method": {"name": "r²SCAN", "program": "dft", "known_error": "In our tests on 21 metals, its reflectance near 633 nm missed the measured one by 4 percentage points in the median, but by 19 to 28 in copper, TiN and AuAl₂, and in an earlier test by 38 in VN."}, "notes": ["The spectrum is that of independent particles, without local fields or spin–orbit coupling. The free electrons' damping isn't calculated, but taken as 0.1 eV. The transitions between bands are smeared by 0.1 eV, and their lifetimes, which would smooth peaks and dips, are left out.", "A reflectance is a flat surface's at normal incidence, and the colour is that of its mirror reflection in daylight. They and ε are means over polarisations. The film is free-standing and has that mean ε, and the sunlight is AM1.5G. The sphere is far smaller than the wavelength, and a value for a range is a mean over photon energy.", "r²SCAN misplaces the f levels of La, so the transitions from or to them are unreliable.", "The lowest plasmon is taken as the first energy at which ε₁ rises through zero with an ε₂ under 2, or under 5 if that zero is sharp. The strongest peak of energy loss can lie far higher. Over 8 eV ε₁ often grazes zero, so the plasmon can be many eV wide, and another zero could have counted. Its energy hasn't been tested against measurement."], "structure": {"cell": {"a": 7.094, "c": 5.225}, "sites": [["La", "2a", 0, 0, 0], ["Mg", "8h", 0.1976, 0.4615, 0]], "relaxed_in": "r²SCAN", "starting_structure": "a calculated one from the Alexandria database"}, "values": {"unscreened_plasma_energy_of_free_electrons_eV": 3.11, "least_unscreened_plasma_energy_over_polarisations_eV": 2.96, "polarisation_of_plasmon_and_onset": "along c", "lowest_plasmon_eV": 10.71, "interband_onset_eV": null, "reflectance_percent": {"450 nm": 66, "550 nm": 73, "633 nm": 70, "650 nm": 69}, "permittivity_at_633_nm": {"ε1": -14, "ε2": 25}, "interband_ε2": {"0.5 eV": 57, "0.75 eV": 67, "1 eV": 61, "1.25 eV": 35, "1.5 eV": 31, "2 eV": 23, "3 eV": 7.0, "5 eV": 3.1}, "plasmonic_quality_−ε1/ε2_at_633_nm": 0.55, "colour_CIELAB": {"L*": 88, "a*": -4, "b*": 5, "C*": 6}, "sunlight_absorbed_by_an_opaque_piece_percent": 32, "daylight_through_a_10_nm_film_percent": 22, "width_of_hyperbolic_range_eV": 0.0, "absorption_of_a_small_sphere_in_water_um2_per_um3": {"400 to 700 nm": 20, "700 to 1350 nm": 3.7}, "mean_interband_ε2_from_800_to_2500_nm": 51}, "ground_state": {"method": "r²SCAN", "program": "dft", "energy_above_hull_meV_per_atom": 66, "magnetic_order": "none"}, "notes_on_the_results": {"notes": ["The free electrons' plasma energy is 3.11 eV (3.0 across c and 3.4 along c). The plasmon is given for light polarised along c, where the crystal conducts best. That polarisation's ε₁ first rises through zero at 0.66 eV, but with an ε₂ of 42 that is too damped to count as a plasmon. The lowest zero that is sharp, or has little loss, is the plasmon at 10.71 eV.", "Up to 8 eV, the mean ε₂ of the transitions between bands has local peaks of 67 at 0.8 eV and 9.0 at 3.8 eV. For light polarised along c, the ε₂ of the transitions between bands is already over 1 at 0.3 eV, the lowest energy that is looked at, so no onset is given. A clear window, in which it stays under 1 just above the plasmon, is looked for only where the plasmon lies under 5 eV.", "At 633 nm, depending on the polarisation, it reflects 71% across c and 66% along c, a contrast of 5 points.", "The absorption of a small sphere of it in water has no strong, clear peak between 0.5 and 5 eV, but rises to 163 μm² per μm³ by 5 eV. The sphere's plasmon needs ε₁ near −3.5 and a small ε₂.", "From 0.91 eV to 1.71 eV, ε₁ is negative for one polarisation and positive for another, and that is the widest of several such stretches. But to count as hyperbolic it has to be larger in size than ε₂ in both, and no such range is 0.05 eV wide. Within that stretch it comes nearest at 1.20 eV, where ε is −26 + 42i across c and 13 + 29i along c."]}, "run_times": {"this_property": ["r²SCAN single point with independent-particle optics (5 atoms, 500 k-points, 250-point k-mesh for the optics, 75 bands, k·p interpolation between the k-points): 43 s on 4 vCPUs (Intel Xeon)."]}}